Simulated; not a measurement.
{"formula": "YCuAuGa2", "space_group": "P4/nmm", "property": "Bader charges", "method": {"name": "r²SCAN, with Bader's analysis of the density", "program": "our DFT code", "known_error": "In our tests on over 100 crystals, our DFT code's and VASP's mean charges of an element differed by 0.01 e in the median, and by about 0.3 e at most, in perchlorates, where our DFT code's match a calculation with all the electrons."}, "notes": ["Sites are numbered by element in the order of the structure's list, and are given only where an element's atoms differ by 0.05 e or more.", "A Bader charge is not an oxidation state: in a salt it's usually smaller, and in an alloy it also counts how the atoms share the space.", "Our own script averages the atoms' charges, and gives any maximum of the density on a bond between two like atoms of a non-metal or metalloid to those atoms.", "Electrons between the atoms, as in an electride, count as an atom's unless the density has a maximum there.", "The values leave out spin–orbit coupling."], "structure": {"origin_choice": 2, "cell": {"a": 4.216, "c": 10.147}, "sites": [["Y", "2c", 0.25, 0.25, 0.2591], ["Cu", "2c", 0.25, 0.25, 0.6213], ["Au", "2a", 0.75, 0.25, 0], ["Ga", "2b", 0.75, 0.25, 0.5], ["Ga", "2c", 0.25, 0.25, 0.8501]], "relaxed_in": "r²SCAN", "starting_structure": "a calculated one from the Open Quantum Materials Database"}, "values": {"mean_charges_e": {"Y": 1.75, "Cu": -0.72, "Au": -0.9, "Ga": -0.06}, "charges_of_unlike_sites_e": {"Ga1": -0.2, "Ga2": 0.08}, "mean_basin_volumes_Å3": {"Y": 16.3, "Cu": 17.1, "Au": 22.8, "Ga": 17.0}}, "ground_state": {"method": "r²SCAN", "program": "our DFT code", "energy_above_hull_meV_per_atom": 38, "magnetic_order": "none"}, "run_times": {"this_property": ["Our DFT code, r²SCAN single point with Bader charges (10 atoms, 486 k-points): 31 s on 4 vCPUs (AMD EPYC)."]}}